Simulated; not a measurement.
{"formula": "VFe2B4", "space_group": "Immm", "property": "surface energy and work function", "of": {"face": "(0 1 1)", "terminations": ["half a plane of V, with Fe at 0.51 Å beneath it as cut", "half a plane of V, with Fe at 0.57 Å beneath it as cut"]}, "method": {"name": "r²SCAN on a slab", "program": "dft", "known_error": "In our r²SCAN tests on four faces of Fe and Ni, work functions were 0.25 to 1.0 eV too low, and Fe's mean surface energy matched measurement; other magnets' are untested."}, "notes": ["The slab was started in the crystal's magnetic order, and no other was tried at the face.", "The surface stress is rough: in our test on one face of a metal, it went from 0.8 to 1.9 N/m with the mesh and the thickness.", "The moments are sizes, for each element's outermost atoms, however deep those lie. Each is within a sphere whose radius is about 0.4 of its atom's shortest bond, so a change in that bond at the face changes the value by that alone.", "The cut leaves half of one plane on each side, and a face that ends in a whole plane can have very different values.", "The cut breaks 31.3 Fe–B (2.10 to 2.20 Å), 31.3 V–B (2.26 to 2.36 Å), 15.6 Fe–Fe (2.64 to 2.92 Å), 10.4 V–Fe (2.78 to 2.79 Å) and 5.2 V–V (2.98 to 2.99 Å) bonds per nm², for the two new faces together.", "The slab's two sides differ, so its energy and stress are their means, and any pair of numbers is in the order of the terminations.", "The slab is bare and stoichiometric. A learned potential (PET-OMat) chose its cut and starting positions, from which r²SCAN relaxed it, with its middle held. A reconstruction may have been missed, and no other thickness was tried.", "The remaining notes are on the crystal's structure and ground state.", "r²SCAN puts the magnetic metals Cr, Fe and Co too low in energy beside many of their compounds, so one that has been made can seem unstable, most of all where that element is among its competing phases.", "r²SCAN can give a metal moments that are too large, or that the real one lacks, and can choose the wrong order."], "caution": "The crystal's structure or ground state is in some doubt; see the notes after the results.", "structure": {"cell": {"a": 2.94, "b": 2.986, "c": 12.708}, "sites": [["V", "2a", 0, 0, 0], ["Fe", "4j", 0.5, 0, 0.1864], ["B", "4i", 0, 0, 0.4321], ["B", "4j", 0.5, 0, 0.3577]], "relaxed_in": "r²SCAN", "starting_structure": "a calculated one, made by putting other elements into a structure from the Materials Project or the Crystallography Open Database and relaxing it with the learned potential PET-OMat", "slab": {"atoms": 56, "thickness_A": 11.6, "surface_cell": {"a": 2.94, "b": 13.05, "gamma": 90.0}}}, "values": {"mean_surface_energy_J_per_m2": 3.32, "work_function_eV": [4.09, 3.99], "mean_tensile_surface_stress_averaged_over_directions_N_per_m": 0.6, "outer_atoms_move_out_from_slab_middle_A": [{"V": -0.17}, {"V": -0.16}], "moment_within_spheres_of_topmost_atoms_μB": [{"Fe": 2.5}, {"Fe": 2.56}], "their_moment_within_spheres_in_the_crystal_μB": [{"Fe": 1.92}, {"Fe": 2.15}]}, "ground_state": {"method": "r²SCAN", "program": "dft", "energy_above_hull_meV_per_atom": 3, "magnetic_order": "antiferromagnetic"}, "notes_on_the_results": {"notes": ["Another cut of this face gives 3.32 J/m², as the mean of its two sides.", "The remaining notes are on the crystal's structure and ground state.", "In its magnetic order, a distortion shifts atoms by up to 0.04 Å, which is averaged out in the structure that is given."]}, "run_times": {"this_property": ["The learned potential PET-OMat, first guess at the structure, which DFT may not use (28 atoms): 9 s on 4 vCPUs (Intel Xeon).", "The learned potential PET-OMat, screening and relaxations of candidate slabs, 4 runs: from 51 s (at most 96 atoms, 1 face) to 3.4 min (at most 171 atoms, 7 faces) on 16 vCPUs, summing to 7.1 min.", "r²SCAN relaxation in a fixed cell, 4 runs (spin-polarised, cell with vacuum): from 88 s (56 atoms, 52 k-points, 7 steps) to 5.2 min (168 atoms, 16 k-points, 6 steps) on 16 vCPUs (AMD EPYC), summing to 13 min.", "r²SCAN single point, 7 runs (spin-polarised): from 67 s (56 atoms, 95 k-points, cell with vacuum) to 8.2 min (168 atoms, 36 k-points, cell with vacuum) on 16 vCPUs, summing to 24 min.", "Together these used 12 vCPU-hours.", "These runs were for 4 cuts of its faces together."]}}